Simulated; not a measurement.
{"formula": "K2HgAcF8", "space_group": "P-1", "property": "band gap", "method": {"name": "HSE06, without phonons or spin–orbit coupling, but for the values that name the coupling", "program": "dft", "known_error": "We have no test on such magnets, and in our tests on 44 magnetic insulators of 3d metals HSE06 missed the measured gap by 0.7 eV on average."}, "notes": ["The least direct gap is taken within one spin.", "HSE06's band edges were sought on its k-mesh, at points where the ground state's bands lie at or near their edges, and where its own levels pointed to a narrower gap. So a place that symmetry doesn't fix is usually taken from those bands, and is only rough.", "That is with the moments along c, and is only an estimate, since a magnet's band edges may be other states in the two methods.", "Coordinates of k are in the reciprocal axes of the conventional cell.", "The remaining notes are on the crystal's structure and ground state.", "r²SCAN can choose the wrong magnetic order, or give one to a crystal that really has none."], "caution": "The crystal's structure or ground state is in some doubt; see the notes after the results.", "structure": {"cell": {"a": 4.192, "b": 6.113, "c": 8.149, "alpha": 86.65, "beta": 89.5, "gamma": 85.95}, "sites": [["K", "2i", 0.4998, 0.5012, 0.761], ["Hg", "1a", 0, 0, 0], ["Ac", "1b", 0, 0, 0.5], ["F", "2i", 0.0321, 0.241, 0.2535], ["F", "2i", 0.0461, 0.1963, 0.7783], ["F", "2i", 0.4128, 0.7984, 0.9876], ["F", "2i", 0.4901, 0.2266, 0.5184]], "relaxed_in": "r²SCAN", "starting_structure": "a calculated one from the Alexandria database"}, "values": {"band_gap_eV": 2.17, "gap_type": "between opposite spins", "valence_top_at": "zone-boundary point k = (0.5, 0.5, 0.5)", "conduction_bottom_at": "zone-boundary point k = (0.5, 0.5, 0)", "least_direct_gap_eV": 2.38, "least_direct_gap_at": "near k = (0.25, 0.06, 0.39)", "band_gap_with_spin_orbit_eV": 2.12, "sizes_of_the_largest_moments_within_atomic_spheres_μB": {"Hg": 0.34, "F": 0.17}}, "ground_state": {"method": "r²SCAN", "program": "dft", "energy_above_hull_meV_per_atom": 53, "band_gap_eV": 0.91, "band_gap_with_spin_orbit_eV": 0.86, "magnetic_order": "ferromagnetic", "kind_of_order_is_decided_in_this_method": false}, "notes_on_the_results": {"notes": ["The valence top is in the majority spin, and the conduction bottom in the other.", "The gap with spin–orbit coupling is HSE06's, less the 0.05 eV that the coupling takes from the gap in r²SCAN on this structure.", "The remaining notes are on the crystal's structure and ground state.", "The magnetic order is undecided, since the lowest states are too close to rank with confidence."]}, "run_times": {"this_property": ["HSE06 single point with band energies (12 atoms, 36 k-points, bands at 6 k-points, spin-polarised): 48 s on 16 vCPUs (Intel Xeon)."]}}